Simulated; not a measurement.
{"formula": "Rb2K3S3", "space_group": "I4/m", "property": "spin–orbit splittings at the band edges", "method": {"name": "r²SCAN with spin–orbit coupling", "program": "dft", "known_error": "In our tests on 11 semiconductors with no atom heavier than tellurium, r²SCAN's split-off energies were typically 5% under the measured ones (in Carrier and Wei, arXiv:cond-mat/0403409), while its gaps are usually too narrow, and its spin splittings have had only one test against measurement (Sakano et al., arXiv:1205.3005)."}, "notes": ["The bands, and so the gap, were made self-consistent with spin–orbit coupling, with no atom moved.", "The crystal has an inversion, which with time reversal keeps every level twofold, so no band's spins are split.", "Coordinates of k are in the reciprocal axes of the conventional cell.", "The remaining notes are on the crystal's structure and ground state.", "The gap in r²SCAN+rVV10 is typically 20 to 30% too narrow, by our tests."], "values": {"r²SCAN_gap_without_the_coupling_eV": 1.86, "r²SCAN_gap_with_the_coupling_eV": 1.85, "valence_top_at": "zone-boundary point k = (1, 0, 0)", "conduction_bottom_at": "near k = (0, 0, 0.5)", "valence_spin_splitting_meV": 0, "valence_spin_splitting_coefficient_α_eV_Å": 0, "conduction_spin_splitting_meV": 0, "conduction_spin_splitting_coefficient_α_eV_Å": 0}, "structure": {"cell": {"a": 12.515, "c": 5.951}, "sites": [["Rb", "8h", 0.086, 0.2152, 0], ["K", "4d", 0, 0.5, 0.25], ["K", "8h", 0.2765, 0.406, 0], ["S", "4e", 0, 0, 0.3208], ["S", "8h", 0.1558, 0.6507, 0]], "relaxed_in": "r²SCAN+rVV10", "starting_structure": "a calculated one, made by putting other elements into a structure from the Materials Project or the Crystallography Open Database and relaxing it with the learned potential PET-OMat"}, "ground_state": {"method": "r²SCAN+rVV10", "program": "dft", "energy_above_hull_meV_per_atom": 1, "magnetic_order": "none"}, "notes_on_the_results": {"notes": ["Without the coupling, neither edge is a threefold level that lies clear of the other bands, so no split-off energy is given."]}, "run_times": {"this_property": ["r²SCAN single point, 2 runs (16 atoms): 12 s (24 k-points) and 23 s (81 k-points) on 4 vCPUs (Intel Xeon).", "r²SCAN single point with band energies, 2 runs (16 atoms, 24 k-points): 5 s (bands at 39 k-points) and 9 s (bands at 27 k-points) on 16 vCPUs.", "r²SCAN+SOC single point with band energies (16 atoms, 24 k-points, with a search for the band edges over many further k-points): 33 s on 16 vCPUs (Intel Xeon).", "Together these used 15 vCPU-minutes."]}}